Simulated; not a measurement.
{"formula": "Cu2HgGeTe2Se2", "space_group": "C2", "property": "point defect", "of": {"defect": "Li on Hg's site"}, "method": {"name": "r²SCAN+rVV10 supercell at one k-point, searched from several starting structures in PBEsol, corrected for its size, and set against HSE06's band edges", "program": "VASP 6.6.1, with our DFT code for the band edges and the permittivity, and pydefect 0.10.1 for the correction", "known_error": "Twenty-four acceptors' levels were 0.26 eV from measured ones on average, and mostly too deep; formation energies were 0.5 eV off for Schottky and Frenkel pairs, nearly all in halides, and a like calculation of neutral oxygen vacancies was 0.8 eV off; those tests had no host whose gap r²SCAN closes."}, "notes": ["Charges from +1 to −1 were calculated, in a supercell of 48 atoms whose images lie 11.1 Å apart. There, at one mean-value k-point, away from Γ, VASP relaxed eight defect structures with PBEsol, and then, with r²SCAN+rVV10, the best at each charge that the defect held. A relaxation stops, often at its first step in the second functional, once it is predicted to gain under 4 meV more in the first or 8 meV in the second, and that gain is counted. One that runs out of steps may have up to 50 meV left. The size correction (after Kumagai and Oba) uses a static permittivity of 16.2 to 19.0 by axis, from our DFT code's perturbation theory with r²SCAN. That functional gives this crystal next to no gap, so the permittivity is a rough one, from a coarse k-mesh that avoids the points of high symmetry.", "The remaining notes are on the crystal's structure and ground state.", "r²SCAN+rVV10 puts Cu's and Ag's filled d levels too high, so such a compound's gap is typically 0.6 to 1.1 eV too narrow, and can close."], "caution": "Some of these results are doubtful; see the notes after them.", "structure": {"cell": {"a": 12.838, "b": 5.965, "c": 5.95, "beta": 116.75}, "sites": [["Cu", "4c", 0.2498, 0, 0.2773], ["Hg", "2a", 0, 0.5035, 0], ["Ge", "2b", 0, 0.0315, 0.5], ["Te", "4c", 0.1416, 0.7773, 0.8699], ["Se", "4c", 0.134, 0.2424, 0.3976]], "relaxed_in": "r²SCAN+rVV10", "starting_structure": "a calculated one from the Open Quantum Materials Database"}, "values": {"host_band_gap_eV": 0.42, "stable_charges": [0, -1], "transition_levels": [{"charges": "0/-1", "above_valence_band_eV": 0.06, "below_conduction_band_eV": 0.36, "kind": "shallow acceptor"}], "formation_energy_with_fermi_level_at_valence_band_top_eV": {"0": 0.42, "-1": 0.48}, "formation_energy_with_fermi_level_in_mid_gap_eV": 0.27, "growth_for_these_energies": {"favours_the_defect": "most", "chemical_potentials_from_elements_at_0_K_eV": {"Li": -1.95, "Hg": -0.21}, "in_equilibrium_with": ["the phases into which the crystal would decompose, in its place", "solid GeTe from Alexandria", "solid HgTe from the Materials Project", "solid Cu₅Ge₂Se₇ (structure by analogy)", "solid Cu₃GeTe₄ (structure by analogy)", "solid Hg₂GeTe₄ (structure by analogy)", "solid Li₄GeSe₄ (structure by analogy)"]}}, "ground_state": {"method": "r²SCAN+rVV10", "program": "our DFT code", "energy_above_hull_meV_per_atom": 20, "magnetic_order": "none"}, "notes_on_the_results": {"notes": ["Aligned by the mean electrostatic potential, HSE06's valence-band top lies 0.41 eV below r²SCAN+rVV10's, and its conduction-band bottom 0.01 eV above r²SCAN+rVV10's, whose gap is 0.01 eV with the supercell's settings. Since its bands meet or nearly do, r²SCAN+rVV10's edges needn't be the same states as HSE06's, so whatever rests on them is rough. Spin–orbit coupling is left out, and may narrow that gap by up to a few tenths of an eV. Unless it is said below, a deep level stays put while those edges move, so its depth changes by that edge's shift.", "The level (0/−1) is shallow: no deeper state of its hole was found by a search that began in PBEsol, and a hydrogen-like model with a calculated band mass of 1.4 free-electron masses binds it by roughly 0.062 eV.", "At a charge of −1, it has 2 Se at 2.55 Å and 2 Te at 2.77 Å, where Hg had 2 Se at 2.71 Å and 2 Te at 2.80 Å.", "These energies put the crystal 20 meV per atom above its competing phases of other formulas, which is within the functional's error, so it is taken as level with them, which narrows the chemical potentials' range or fixes them.", "With so narrow a gap in r²SCAN the bands are far from parabolic, so the band mass is rough, and so is a shallow level's depth. Only the nearest neighbours are listed, so longer bonds may be left out."]}, "run_times": {"this_property": ["Our DFT code, r²SCAN single point (8 atoms, 48 k-points): 11 s on 4 vCPUs (AMD EPYC).", "Our DFT code, r²SCAN single point (8 atoms, 432 k-points): 17 s on 16 vCPUs (AMD EPYC).", "Our DFT code, r²SCAN single point with band energies (8 atoms, 216 k-points, bands at 282 k-points): 35 s on 16 vCPUs (AMD EPYC).", "Our DFT code, r²SCAN single point with band energies, 3 runs (8 atoms): from 13 s (5×5×5 k-mesh, bands at 4 k-points) to 29 s (216 k-points, bands at 15 k-points) on 4 vCPUs (AMD EPYC), summing to 69 s.", "Our DFT code, HSE06 single point with band energies, 2 runs (8 atoms, 75 k-points): 2.3 min (bands at 2 k-points) and 2.4 min (bands at 5 k-points) on 16 vCPUs (AMD EPYC).", "Our DFT code, HSE06 single point (8 atoms, 75 k-points): 1.8 min on 16 vCPUs (AMD EPYC).", "Our DFT code, r²SCAN DFPT permittivity and Born charges with their ground state (8 atoms, 42 k-points): 3.1 min on 16 vCPUs (AMD EPYC).", "Our DFT code, r²SCAN DFPT Γ-point phonons with their ground state (8 atoms, 42 k-points): 14 min on 16 vCPUs (AMD EPYC).", "pydefect, finite-size charge corrections, 7 runs: 2 to 4 s each on 4 vCPUs (Intel Xeon), summing to 19 s.", "Its runs, timed or not, include those on the perfect crystal, and any on an element, but not those behind its hull of competing phases."]}}